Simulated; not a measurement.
{"series": "Metals at charge +4 in amorphous TeO₂", "what_changes": "the metal", "about": "These values are gathered from the members' own records, and the series may have further members that aren't given here. A pair of members is compared in the methods that have both. The methods disagree on it if two put it in opposite orders, each by more than any stated margin, and it's otherwise too close to tell if one is within that margin. Signs are counted likewise. A percentage is null where the mean size is within the margin. Agreement between methods doesn't show that they're right.", "quantities": [{"quantity": "the barrier to moving 10 Å from the lowest site, in eV", "methods_and_checks": ["Plane-wave PAW DFT, at Γ, as means over one to four periodic amorphous cells. The cells were quenched by a learned potential, or built by bond switching with an assumed chemistry and annealed by one, and then relaxed by DFT. r²SCAN found the structures. The other methods are single points at its lowest sites and its one or two highest tops, and may themselves prefer others. DD-PBE0 is PBE0 with 1/ε∞ of exact exchange. The guest is one added atom, and a charge is the whole cell's. The barriers missed their check, as singly charged ions' barriers in SiO₂ and As₂Se₃ were about a quarter too low, and most other films and charges are unchecked. Cells scatter by about 20%, and barriers over 2.8 eV are usually too high, as lower chains are missed."], "members": [{"member": "Ti", "note": "r²SCAN's cells give 4.14 and 5.43. Some have doubts on their state or path.", "r²SCAN": 4.79, "r²SCAN+rVV10": 4.78, "PBEsol": 3.97, "HSE06": 4.84, "DD-PBE0": 4.78}, {"member": "Zr", "note": "r²SCAN's cells give 4.73 and 4.71. Some have doubts on their state or path.", "r²SCAN": 4.72, "r²SCAN+rVV10": 4.69, "PBEsol": 4.04, "HSE06": 4.57, "DD-PBE0": 4.6}, {"member": "Hf", "note": "r²SCAN's cells give 3.81 and 4.48. Some have doubts on their state or path.", "r²SCAN": 4.15, "r²SCAN+rVV10": 4.15, "PBEsol": 3.55, "HSE06": 4.16, "DD-PBE0": 4.12}, {"member": "W", "note": "r²SCAN's cells give 5.15 and 5.82. Some have doubts on their state or path.", "r²SCAN": 5.48, "r²SCAN+rVV10": 5.41, "PBEsol": 4.41, "HSE06": 5.52, "DD-PBE0": 5.47}], "agreement": {"margin": 0.15, "all methods": {"on_each_member's_sign": {"agree": 4, "disagree": 0}, "on_each_pair's_order": {"agree": 5, "disagree": 0, "too_close_to_tell": 1}}, "r²SCAN+rVV10 against r²SCAN": {"on_each_member's_sign": {"agree": 4, "disagree": 0}, "on_each_pair's_order": {"agree": 5, "disagree": 0, "too_close_to_tell": 1}, "mean_difference": -0.0275, "mean_absolute_difference_as_percent_of_the_mean_size": 0.6, "mean_absolute_difference_in_changes_between_members_as_percent_of_their_mean_size": 5.7}, "PBEsol against r²SCAN": {"on_each_member's_sign": {"agree": 4, "disagree": 0}, "on_each_pair's_order": {"agree": 5, "disagree": 0, "too_close_to_tell": 1}, "mean_difference": -0.793, "mean_absolute_difference_as_percent_of_the_mean_size": 16.6, "mean_absolute_difference_in_changes_between_members_as_percent_of_their_mean_size": 38.2}, "HSE06 against r²SCAN": {"on_each_member's_sign": {"agree": 4, "disagree": 0}, "on_each_pair's_order": {"agree": 5, "disagree": 0, "too_close_to_tell": 1}, "mean_difference": -0.0125, "mean_absolute_difference_as_percent_of_the_mean_size": 1.3, "mean_absolute_difference_in_changes_between_members_as_percent_of_their_mean_size": 15.5}, "DD-PBE0 against r²SCAN": {"on_each_member's_sign": {"agree": 4, "disagree": 0}, "on_each_pair's_order": {"agree": 5, "disagree": 0, "too_close_to_tell": 1}, "mean_difference": -0.0425, "mean_absolute_difference_as_percent_of_the_mean_size": 0.9, "mean_absolute_difference_in_changes_between_members_as_percent_of_their_mean_size": 8.6}}}]}